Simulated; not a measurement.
{"formula": "Mg4B6O13", "space_group": "I-43m", "property": "band gap under pressure", "method": {"name": "r²SCAN, from cells of slightly less and more volume with the shape and atoms relaxed, at 0 K", "program": "dft", "known_error": "In our tests of r²SCAN on nine mostly stiff crystals without moments, the gap's dE/d ln V was on average 1.0 eV from the measured one and its dE/dP 7 meV per GPa, though a soft crystal's error per GPa can be many times that."}, "notes": ["The remaining notes are on the crystal's structure and ground state.", "The gap in r²SCAN is typically 20 to 30% too narrow, by our tests."], "values": {"gap_slope_with_pressure_meV_per_GPa": 28.6, "gap_slope_with_log_volume_eV": -5.24, "least_direct_gap_slope_with_log_volume_eV": -4.65, "hydrostatic_bulk_modulus_GPa": 183}, "structure": {"cell": {"a": 7.48}, "sites": [["Mg", "8c", 0.1552, 0.1552, 0.1552], ["B", "12d", 0.25, 0.5, 0], ["O", "2a", 0, 0, 0], ["O", "24g", 0.1408, 0.1408, 0.4164]], "relaxed_in": "r²SCAN", "starting_structure": "a guess, made by putting other elements into another crystal's structure, and relaxing or resizing it with learned potentials"}, "ground_state": {"method": "r²SCAN", "program": "dft", "energy_above_hull_meV_per_atom": 19, "band_gap_eV": 5.57, "magnetic_order": "none"}, "notes_on_the_results": {"notes": ["With 2% less and more volume (steps of 0.02 in ln V), and the shape and atoms relaxed, the pressure changes by +3.81 and −3.51 GPa, which is a bulk modulus of 183 GPa.", "The r²SCAN gap changes by +105 meV when squeezed and by −104 meV when stretched, so dE/d ln V is −5.24 eV and dE/dP is 28.6 meV per GPa.", "The least direct gap changes by +93 meV when squeezed and by −93 meV when stretched, so its dE/d ln V is −4.65 eV and its dE/dP is 25.4 meV per GPa."]}, "run_times": {"this_property": ["r²SCAN relaxation in a fixed cell, 3 runs (23 atoms, 6×6×6 k-mesh): from 9 s (1 step) to 17 s (4 steps) on 16 vCPUs (AMD EPYC), summing to 40 s.", "r²SCAN single point with band energies, 3 runs (23 atoms, 4×4×4 k-mesh, bands at 22 k-points): 15 to 19 s each on 4 vCPUs (AMD EPYC), summing to 50 s.", "Together these used 14 vCPU-minutes."]}}